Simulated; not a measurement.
{"formula": "InWO4", "space_group": "P2_1/c", "property": "infrared spectrum", "method": {"name": "r²SCAN+U (U = 3 eV on W), from the harmonic vibrations at Γ and the Born charges, with those charges from Berry phases, and with the electronic permittivity in HSE06", "program": "dft", "known_error": "In our tests of r²SCAN on 200 measured infrared and Raman lines of 41 crystals, half of the frequencies were within 1.6% and nine in ten within 7%, soft ones worst, but no intensity was compared with a measurement; none of those tests was on a magnet."}, "notes": ["In our tests HSE06's electronic permittivity was 5% below the measured one in MnO, and 7 to 25% below PBEsol+U's in four oxides.", "By symmetry, the optical modes are 6Ag + 6Bg, seen in Raman spectra alone; and 11Au + 10Bu, seen in infrared spectra alone.", "Only a few kinds of bond are examined in naming a mode's motion, so it may also stretch others.", "The lines are at their harmonic, transverse frequencies. Stability away from Γ wasn't calculated. Intensities are areas, averaged over directions and for a mole of the formula as it's written. A relative one has the largest as 100, and is null where symmetry forbids the line. Brackets give the direction of the field that is absorbed. Only the main shares of the kinetic energy are given.", "The values leave out spin–orbit coupling.", "The remaining notes are on the crystal's structure and ground state.", "The gap in r²SCAN+U may be too narrow, but a U on Mo or W can also open a gap in a crystal that is really a metal.", "The magnetic orders were compared without spin–orbit coupling, which is strong on W, and can change which is lowest.", "r²SCAN+U can choose the wrong magnetic order, or give one to a crystal that really has none.", "A U can give moments to a compound with one d electron that really has none, as it does the metal SrVO₃, and VO₂, whose ions really pair."], "caution": "Some of these results are doubtful; see the notes after them.", "values": {"infrared_active_lines": 21, "strongest_line_cm-1": 539, "its_intensity_km_per_mol": 1445, "total_intensity_km_per_mol": 8181, "highest_polar_longitudinal_frequency_cm-1": 734, "lines": [{"frequency_cm-1": 94, "symmetry": "Au (∥ b)", "relative_intensity": 15, "raman_active": false, "kinetic_energy": "W 50%, In 38%"}, {"frequency_cm-1": 105, "symmetry": "Au (∥ b)", "relative_intensity": 3, "raman_active": false, "kinetic_energy": "In 55%, W 43%"}, {"frequency_cm-1": 107, "symmetry": "Bu (⊥ b)", "relative_intensity": 1, "raman_active": false, "kinetic_energy": "In 62%, W 33%"}, {"frequency_cm-1": 120, "symmetry": "Bu (⊥ b)", "relative_intensity": 19, "raman_active": false, "kinetic_energy": "In 54%, W 34%"}, {"frequency_cm-1": 131, "symmetry": "Au (∥ b)", "relative_intensity": 7, "raman_active": false, "kinetic_energy": "In 62%, W 28%"}, {"frequency_cm-1": 133, "symmetry": "Ag", "relative_intensity": null, "raman_active": true, "kinetic_energy": "O 100%"}, {"frequency_cm-1": 188, "symmetry": "Au (∥ b)", "relative_intensity": 45, "raman_active": false, "kinetic_energy": "O 69%, W 20%"}, {"frequency_cm-1": 190, "symmetry": "Bu (⊥ b)", "relative_intensity": 55, "raman_active": false, "kinetic_energy": "O 62%, W 20%, In 19%"}, {"frequency_cm-1": 233, "symmetry": "Au (∥ b)", "relative_intensity": 26, "raman_active": false, "kinetic_energy": "In 47%, O 42%"}, {"frequency_cm-1": 238, "symmetry": "Bu (⊥ b)", "relative_intensity": 31, "raman_active": false, "kinetic_energy": "W 41%, O 35%, In 24%"}, {"frequency_cm-1": 255, "symmetry": "Bu (⊥ b)", "relative_intensity": 11, "raman_active": false, "kinetic_energy": "O 39%, In 36%, W 26%"}, {"frequency_cm-1": 266, "symmetry": "Bu (⊥ b)", "relative_intensity": 5, "raman_active": false, "kinetic_energy": "O 59%, In 31%"}, {"frequency_cm-1": 270, "symmetry": "Au (∥ b)", "relative_intensity": 0, "raman_active": false, "kinetic_energy": "O 56%, W 34%"}, {"frequency_cm-1": 272, "symmetry": "Bg", "relative_intensity": null, "raman_active": true, "kinetic_energy": "O 100%"}, {"frequency_cm-1": 274, "symmetry": "Ag", "relative_intensity": null, "raman_active": true, "kinetic_energy": "O 100%"}, {"frequency_cm-1": 284, "symmetry": "Au (∥ b)", "relative_intensity": 1, "raman_active": false, "kinetic_energy": "W 51%, In 38%"}, {"frequency_cm-1": 359, "symmetry": "Bg", "relative_intensity": null, "raman_active": true, "kinetic_energy": "O 100%"}, {"frequency_cm-1": 382, "symmetry": "Bu (⊥ b)", "relative_intensity": 76, "raman_active": false, "kinetic_energy": "O 69%, W 29%", "motion": "stretches W–O"}, {"frequency_cm-1": 383, "symmetry": "Ag", "relative_intensity": null, "raman_active": true, "kinetic_energy": "O 100%"}, {"frequency_cm-1": 400, "symmetry": "Au (∥ b)", "relative_intensity": 0, "raman_active": false, "kinetic_energy": "O 95%"}, {"frequency_cm-1": 403, "symmetry": "Bg", "relative_intensity": null, "raman_active": true, "kinetic_energy": "O 100%"}, {"frequency_cm-1": 465, "symmetry": "Ag", "relative_intensity": null, "raman_active": true, "kinetic_energy": "O 100%"}, {"frequency_cm-1": 469, "symmetry": "Bu (⊥ b)", "relative_intensity": 44, "raman_active": false, "kinetic_energy": "O 93%"}, {"frequency_cm-1": 505, "symmetry": "Bg", "relative_intensity": null, "raman_active": true, "kinetic_energy": "O 100%", "motion": "stretches W–O"}, {"frequency_cm-1": 525, "symmetry": "Au (∥ b)", "relative_intensity": 85, "raman_active": false, "kinetic_energy": "O 96%", "motion": "stretches W–O"}, {"frequency_cm-1": 539, "symmetry": "Bu (⊥ b)", "relative_intensity": 100, "raman_active": false, "kinetic_energy": "O 97%", "motion": "stretches W–O"}, {"frequency_cm-1": 558, "symmetry": "Au (∥ b)", "relative_intensity": 22, "raman_active": false, "kinetic_energy": "O 93%", "motion": "stretches W–O"}, {"frequency_cm-1": 596, "symmetry": "Ag", "relative_intensity": null, "raman_active": true, "kinetic_energy": "O 100%", "motion": "stretches W–O"}, {"frequency_cm-1": 613, "symmetry": "Bg", "relative_intensity": null, "raman_active": true, "kinetic_energy": "O 100%"}, {"frequency_cm-1": 615, "symmetry": "Bu (⊥ b)", "relative_intensity": 20, "raman_active": false, "kinetic_energy": "O 96%", "motion": "stretches W–O"}, {"frequency_cm-1": 619, "symmetry": "Au (∥ b)", "relative_intensity": 0, "raman_active": false, "kinetic_energy": "O 96%", "motion": "stretches W–O"}, {"frequency_cm-1": 708, "symmetry": "Ag", "relative_intensity": null, "raman_active": true, "kinetic_energy": "O 100%", "motion": "stretches W–O"}, {"frequency_cm-1": 839, "symmetry": "Bg", "relative_intensity": null, "raman_active": true, "kinetic_energy": "O 100%", "motion": "stretches W–O"}]}, "structure": {"cell": {"a": 5.777, "b": 4.72, "c": 5.68, "beta": 110.22}, "sites": [["In", "2a", 0, 0, 0], ["W", "2d", 0.5, 0, 0.5], ["O", "4e", 0.1691, 0.1672, 0.3682], ["O", "4e", 0.3725, 0.7176, 0.6731]], "relaxed_in": "r²SCAN+U (U = 3 eV on W)", "starting_structure": "a calculated one from the Alexandria database"}, "ground_state": {"method": "r²SCAN+U", "program": "dft", "energy_above_hull_meV_per_atom": 38, "magnetic_order": "antiferromagnetic"}, "notes_on_the_results": {"notes": ["The second strongest line, at 525 cm⁻¹, is 85% as strong as the strongest, so a small error could make them change places.", "The Born charges, as means over directions and each element's atoms, are 3.67 for In, 7.07 for W and −2.68 for O. A line's dipole needn't follow from the mean Born charges, since their principal values run from 2.91 to 4.39 for In, from 6.08 to 8.69 for W and from −5.59 to −1.31 for O.", "The remaining notes are on the crystal's structure and ground state.", "The crystal lies 38 meV per atom above another structure of this formula, one built by analogy with a form of AlWO₄, in space group Cmmm."]}, "run_times": {"this_property": ["r²SCAN+U finite-difference Γ-point phonons with their ground state (24 atoms, 105 k-points, spin-polarised): 9.1 min on 16 vCPUs (AMD EPYC).", "r²SCAN+U single point with Berry-phase polarisation, 19 runs (24 atoms, 224 k-points, spin-polarised): 22 s to 3.2 min each on 16 vCPUs, summing to 25 min.", "HSE06 single point (24 atoms, 32 k-points, spin-polarised): 4.4 min on 16 vCPUs (AMD EPYC).", "HSE06 DFPT permittivity and Born charges with their ground state (24 atoms, 32 k-points, further k-points of its own for the field's response, spin-polarised): 18 min on 32 vCPUs (AMD EPYC).", "Together these used 20 vCPU-hours."]}}